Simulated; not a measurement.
{"formula": "Ag3CuS2", "space_group": "I4_1/a", "property": "Bader charges", "method": {"name": "r²SCAN, with Bader's analysis of the density", "program": "our DFT code", "known_error": "In our tests on over 100 crystals, our DFT code's and VASP's mean charges of an element differed by 0.01 e in the median, and by about 0.3 e at most, in perchlorates, where our DFT code's match a calculation with all the electrons."}, "notes": ["Sites are numbered by element in the order of the structure's list, and are given only where an element's atoms differ by 0.05 e or more.", "A Bader charge is not an oxidation state: in a salt it's usually smaller, and in an alloy it also counts how the atoms share the space.", "Our own script averages the atoms' charges, and gives any maximum of the density on a bond between two like atoms of a non-metal or metalloid to those atoms.", "The remaining notes are on the crystal's structure and ground state.", "r²SCAN puts Cu's and Ag's filled d levels too high, so such a compound's gap is typically 0.6 to 1.1 eV too narrow, and can close."], "caution": "The crystal's structure or ground state is in some doubt; see the notes after the results.", "structure": {"origin_choice": 2, "cell": {"a": 9.183, "c": 10.935}, "sites": [["Ag", "8c", 0, 0, 0], ["Ag", "16f", 0.1421, 0.0044, 0.5757], ["Cu", "8e", 0, 0.25, 0.4723], ["S", "16f", 0.0145, 0.4847, 0.7776]], "relaxed_in": "r²SCAN", "starting_structure": "a calculated one from the Materials Project"}, "values": {"mean_charges_e": {"Ag": 0.36, "Cu": 0.39, "S": -0.74}, "charges_of_unlike_sites_e": {"Ag1": 0.41, "Ag2": 0.34}, "mean_basin_volumes_Å3": {"Ag": 19.3, "Cu": 14.2, "S": 21.6}}, "ground_state": {"method": "r²SCAN", "program": "our DFT code", "energy_above_hull_meV_per_atom": 13, "magnetic_order": "none"}, "notes_on_the_results": {"notes": ["The remaining notes are on the crystal's structure and ground state.", "The crystal's relaxation moved far from the starting structure."]}, "run_times": {"this_property": ["Our DFT code, r²SCAN single point with Bader charges (24 atoms, 96 k-points): 15 s on 16 vCPUs (AMD EPYC)."]}}